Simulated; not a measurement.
{"fragment": "BH2OC(CH3)(CHC(CH3)(O))", "formula": "BC5H9O2", "face": "Rh(100)", "about": "Part of a network of reactions for the thermal atomic layer deposition of Rh on itself. The slab was cut from the crystal at rev-vdW-DF2's lattice (a = 3.811 Å), and is 7.6 Å thick, with its lowest 60% of atoms held. In rev-vdW-DF2 its surface energy is 14% above that of the lowest face that was tried, (111). In rev-vdW-DF2's tests of this slab with Cl, CO and an adatom, a finer k-mesh than the energies' moved an energy of adsorption by up to 0.01 eV (0.6%), a wider cell (where the site was the same) by 0.007 eV (0.4%), and more held layers by 0.02 eV (1.1%), where the percentages are of those energies' mean size.", "method": "Plane-wave PAW DFT. rev-vdW-DF2 made the structures and vibrations, from starts that learned potentials proposed, and r²SCAN+rVV10, optB88-vdW and RPBE are single points on those structures. optB88-vdW is close kin to rev-vdW-DF2, so their agreement shows little, and RPBE has no dispersion, so it binds large fragments too weakly. A star marks what is adsorbed. Each fragment is alone in its cell on a clean face, where a film that grows is crowded and rough. Energies are electronic, with no zero-point energy unless they say so. The slab is Rh80, with its lowest 48 atoms held, in a cell of 1.16 nm² by 25 Å, with a dipole correction. Its k-mesh is 2×2 shifted for structures and 3×3 for energies, which are extrapolated from a Gaussian smearing of 0.2 eV. Each energy had a search for lower electronic states. rev-vdW-DF2's also tested for a magnet, and the other methods have spin only where it found one. Free molecules and solids were relaxed in rev-vdW-DF2 too, in cells and meshes of their own, and each method has one cutoff for them and the slab. Atoms count as bonded within 1.22 times the sum of their covalent radii plus 0.1 Å, and hollows of different stacking aren't told apart. Wavenumbers are with the slab held still, so by the reduced mass the stretch of a bond to one of its atoms is too low, by up to about half where that atom is much the lighter.", "search": "The learned potential PET-MAD relaxed 112 starts, which were made by docking it at random sites. It then tried 96 changes to the lowest. Another learned potential relaxed 144 more starts. DFT relaxed 5 of the proposed structures.", "known_errors": ["Against 9 binding energies of H, O and small molecules on Ru, Rh and Ir, derived from measurements, the mean absolute error was 0.33 eV (29% of the mean size) in rev-vdW-DF2, 0.49 (43%) in r²SCAN+rVV10, 0.33 (29%) in optB88-vdW and 0.29 (25%) in RPBE. In rev-vdW-DF2, all of them were too strong. RPBE's error is mostly that of NH₃ and two alkanes, which it binds too weakly or not at all. In rev-vdW-DF2, 7 differences between them of over 0.2 eV (0.61 on average) were 25% off, and 100% had the right sign. So rev-vdW-DF2 missed our pass mark (0.2 eV and 25%, with differences under 50% off and 85% right in sign). Trends between faces are barely tested. No measured case had a halogen, a precursor or a large ligand, or was on Mo or a compound.", "A random 75 early fragments were searched again, about three times as hard and from another seed. In rev-vdW-DF2 that found a state over 0.1 eV lower (3% of a mean formation energy) in 6 of them, by at most 0.8 eV. The larger ones among them had had about 50 to 65 starts on PET-MAD, where later ones have 112."], "first_starts_that_became_something_else_on_PET-MAD": {"BOC(CH3)(CHC(CH3)(O))* + 2 H*": 80, "BHOC(CH3)(CHC(CH3)(O))* + H*": 16, "BOC(CC(CH3)(O))(CH3)* + 3 H*": 1, "cyclo[BHOC(CH3)CHC(CH3)O]* + H*": 1}, "adsorption_energy_eV": {"reaction": "BH2OC(CH3)(CHC(CH3)(O))(g) → BH2OC(CH3)(CHC(CH3)(O))*", "rev-vdW-DF2": -2.18, "r²SCAN+rVV10": -2.76, "optB88-vdW": -2.09, "RPBE": -0.15, "range": "2.61 eV, 145% of their mean size (0.67 eV without RPBE)", "signs": "agree"}, "formation_energy_eV": {"reaction": "BH3(g) + 2 H2O(g) + 5 CH4(g) → BH2OC(CH3)(CHC(CH3)(O))* + 9 H2(g)", "rev-vdW-DF2": 1.38, "r²SCAN+rVV10": 1.49, "optB88-vdW": 1.38, "RPBE": 4.49, "range": "3.11 eV, 142% of their mean size (0.11 eV without RPBE)", "signs": "agree"}, "desorption": {"about": "Whole, by detailed balance with an ideal gas, assuming that every collision sticks with no barrier, on 15 sites a nm². It may react sooner. The adsorbate's atoms vibrate harmonically on a rigid slab, with imaginary modes and those under 50 cm⁻¹ raised to that, which understates the entropy of what is loosely bound.", "°C": [200, 300, 400], "rev-vdW-DF2_zero_point_change_on_adsorbing_eV": -0.16, "free_energy_of_adsorption_at_10_Pa_eV": {"rev-vdW-DF2": [-0.85, -0.55, -0.25], "r²SCAN+rVV10": [-1.43, -1.13, -0.84], "optB88-vdW": [-0.76, -0.46, -0.17]}, "log10_rate_constant_per_s": {"rev-vdW-DF2": [-5.1, -1.0, 1.9], "r²SCAN+rVV10": [-11.4, -6.1, -2.5], "optB88-vdW": [-4.2, -0.2, 2.6], "range": [7.2, 5.9, 5.1]}, "unbound_at_this_structure_or_too_weakly_bound_for_a_rate_in": ["RPBE"]}, "in_rev-vdW-DF2": {"bonded": "B to 2 Rh; H to 1 Rh; C to 1 Rh (×3); O to 2 Rh", "bonds_to_the_slab_Å": {"B1–Rh(s)": [2.23, 2.25], "H3–Rh(s)": [1.65], "C5–Rh(s)": [2.13], "C10–Rh(s)": [2.12], "C12–Rh(s)": [2.27], "O17–Rh(s)": [2.15, 2.17]}, "own_bonds_Å": {"B1–H2": 1.21, "B1–H3": 1.46, "B1–O4": 1.41, "O4–C5": 1.4, "C5–C6": 1.52, "C5–C10": 1.49, "C10–C12": 1.46, "C12–C13": 1.51, "C12–O17": 1.33}, "bader_charge_e": -0.48, "bader_charges_e": {"B1": 1.45, "O4": -1.26, "C5": 0.43, "C6": 0.03, "C10": -0.1, "C12": 0.57, "C13": 0.03, "O17": -1.02}, "work_function_eV": {"clean": 5.37, "with_it": 4.73}, "d_band_centre_of_the_bonded_atoms_when_clean_eV": -1.69, "largest_move_of_a_slab_atom_Å": 0.13, "wavenumbers_cm-1": "75 105 115 160 182 196 204 209 223 252 274 309 344 383 437 452 470 539 564 578 654 743 821 881 903 947 980 983 1001 1016 1060 1093 1141 1170 1269 1328 1344 1346 1412 1414 1418 1420 1746 2438 2905 2915 2965 2988 2995 3036 3051", "poses_and_their_eV_above_it_on_the_structures_mesh": [["B to 2 Rh; H to 1 Rh; C to 1 Rh (×3); O to 2 Rh", 0.0], ["B to 3 Rh; H to 2 Rh; H to 1 Rh; C to 1 Rh (×3); O to 2 Rh", 0.24], ["B to 2 Rh; H to 1 Rh; C to 1 Rh (×3); O to 1 Rh", 0.43]], "structure_Å": "B1 0.00 0.00 1.85; H2 0.13 -1.02 2.50; H3 -1.45 0.20 1.75; O4 0.68 1.09 2.44; C5 0.68 2.44 2.09; C6 1.71 3.14 2.97; H7 1.80 4.20 2.74; H8 1.40 3.02 4.03; H9 2.69 2.66 2.85; C10 -0.69 3.01 2.00; H11 -1.43 2.44 2.58; C12 -0.94 4.45 2.09; C13 -1.96 4.94 3.09; H14 -2.22 5.99 2.91; H15 -2.87 4.33 3.05; H16 -1.53 4.85 4.10; O17 -0.06 5.37 1.69; Rh(s) -1.40 -0.03 0.12; Rh(s) 1.30 -0.06 0.01; Rh(s) 1.28 2.63 0.06; Rh(s) -1.40 2.68 0.03; Rh(s) -1.48 5.38 0.09; Rh(s) 1.37 5.35 0.06"}, "doubts": ["Some of these results are doubtful; see the notes after them."], "notes_on_the_results": {"doubts": ["In DFT 2 of its 5 starts didn't stay whole, and the lowest of those became BOC(CH3)(CHC(CH3)(O))* + 2 H*, so this minimum may be a high and short-lived one, whose energy is no guide to how strongly the face binds it."]}, "run_times": ["a search for a fragment's poses with the learned potential PET-MAD (97 atoms): 1,191 s on 16 vCPUs (AMD EPYC).", "relaxations with a learned potential, and not DFT (97 atoms): 14 s on one shared H100.", "rev-vdW-DF2 relaxation of a slab, 6 runs (80 to 97 atoms): 67 to 639 s each on 16 vCPUs (AMD EPYC, Intel Xeon).", "rev-vdW-DF2 single point on a slab, with a search for lower electronic states, 3 runs (80 to 97 atoms): 36 to 993 s each on 16 vCPUs (AMD EPYC, Intel Xeon).", "r²SCAN+rVV10 single point on a slab, with a search for lower electronic states, 2 runs (80 to 97 atoms): 157 to 745 s each on 16 vCPUs (AMD EPYC, Intel Xeon).", "optB88-vdW single point on a slab, with a search for lower electronic states, 2 runs (80 to 97 atoms): 84 to 129 s each on 16 vCPUs (AMD EPYC, Intel Xeon).", "RPBE single point on a slab, with a search for lower electronic states, 2 runs (80 to 97 atoms): 112 to 153 s each on 16 vCPUs (Intel Xeon).", "rev-vdW-DF2 force constants of an adsorbate by finite differences in the DFT code, 3 runs (97 atoms): 1,028 to 1,577 s each on 16 vCPUs (AMD EPYC, Intel Xeon)."]}